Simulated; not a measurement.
{"formula": "BiBO3", "space_group": "P2_1/c", "property": "point defect", "of": {"defect": "Bi vacancy"}, "method": {"name": "r²SCAN supercell at one k-point, searched from several starting structures in PBEsol, corrected for its size, and set against HSE06's band edges", "program": "VASP 6.6.1, with our DFT code for the band edges and the permittivity, and pydefect 0.10.1 for the correction", "known_error": "This sort of defect wasn't checked systematically, but donors' levels deeper than 0.1 eV were 0.4 eV from measured ones on average, and anion vacancies' 0.6 eV, and localised holes were up to 0.8 eV too deep; formation energies were 0.5 eV off for Schottky and Frenkel pairs, nearly all in halides, and a like calculation of neutral oxygen vacancies was 0.8 eV off."}, "notes": ["Charges from +3 to −3 were calculated, in a supercell of 80 atoms whose images lie 10.1 Å apart. There, at one mean-value k-point, away from Γ, VASP relaxed 45 defect structures with PBEsol, and then, with r²SCAN, the best at each charge that the defect held. A relaxation stops, often at its first step in the second functional, once it is predicted to gain under 4 meV more in the first or 8 meV in the second, and that gain is counted. One that runs out of steps may have up to 50 meV left. The size correction (after Kumagai and Oba) uses a static permittivity of 12 to 24 by axis.", "The remaining notes are on the crystal's structure and ground state.", "With spin–orbit coupling a gap in r²SCAN is usually too narrow, so it needn't be nearer the real one than the gap without."], "caution": "Some of these results are doubtful; see the notes after them.", "structure": {"cell": {"a": 6.616, "b": 5.052, "c": 8.321, "beta": 109.25}, "sites": [["Bi", "4e", 0.2414, 0.2395, 0.1237], ["B", "4e", 0.2895, 0.7472, 0.8878], ["O", "4e", 0.1651, 0.6229, 0.4663], ["O", "4e", 0.2614, 0.0223, 0.363], ["O", "4e", 0.4296, 0.615, 0.3281]], "relaxed_in": "r²SCAN", "starting_structure": "a measured one from the Crystallography Open Database"}, "values": {"host_band_gap_eV": 4.43, "stable_charges": null, "transition_levels": [{"charges": "-1/-2", "above_valence_band_eV": null, "below_conduction_band_eV": null}, {"charges": "-2/-3", "above_valence_band_eV": 1.33, "below_conduction_band_eV": 3.1, "kind": "hole localised at the defect"}], "formation_energy_with_fermi_level_at_valence_band_top_eV": {"+1": 4.71, "-1": null, "-2": 6.37, "-3": 7.7}, "formation_energy_with_fermi_level_in_mid_gap_eV": 1.06, "growth_for_these_energies": {"favours_the_defect": "most", "chemical_potentials_from_elements_at_0_K_eV": {"Bi": -1.66}, "in_equilibrium_with": ["O₂ gas at 1000 K and 1 bar", "solid Bi₄O₃(BO₃)₂ from the Materials Project", "solid Bi₃B₅O₁₂ from the Materials Project"]}, "opposite_growth": {"chemical_potentials_from_elements_at_0_K_eV": {"Bi": 0.0}, "in_equilibrium_with": ["elemental Bi"], "adds_to_formation_energy_eV": 1.66}, "unpaired_electrons": {"-2": 1, "-3": 0}, "capture_of_a_carrier": {"charge_before": -2, "captures": "electron", "zero_phonon_line_eV": 3.1, "relaxation_energy_eV": 1.47, "mean_phonon_energy_meV": 77, "huang_rhys_factor": null, "classical_barrier_to_nonradiative_capture_eV": 0.45, "emission_peak_if_radiative_eV": 1.63, "emission_width_at_300_K_eV": 0.83}}, "ground_state": {"method": "r²SCAN", "program": "our DFT code", "energy_above_hull_meV_per_atom": 0, "magnetic_order": "none"}, "notes_on_the_results": {"notes": ["Aligned by the mean electrostatic potential, HSE06's valence-band top lies 0.51 eV below r²SCAN's, and its conduction-band bottom 0.25 eV above r²SCAN's, whose gap is 3.67 eV with the supercell's settings. These values leave out spin–orbit coupling, which narrows the ground state's gap by 0.46 eV. Unless it is said below, a deep level stays put while those edges move, so its depth changes by that edge's shift.", "The level (−1/−2) isn't given: a further hole may well be held like the one before it, but this method can't show how deeply. At the level (−2/−3) the hole is localised on a single O (one with 1 B and 1 Bi neighbours). Its energy is taken from the orbital that it empties, in the distorted cell with that orbital filled, since r²SCAN would spread it out, and moves with the valence-band top from r²SCAN to HSE06.", "At a charge of −3, one O atom nearby moves 1.3 Å away from the site, and then has 1 B at 1.35 Å. At a charge of +1, one O atom nearby moves 2.6 Å, into the empty site, and then has 2 O at 1.45 Å. At a charge of −2 the defect has the localised hole. 79% of its orbital is on one O, with 10% on another O nearby. The first O's bond to B, of 1.33 Å, lengthens by 0.03 Å, and its bond to Bi, of 2.19 Å, lengthens by 0.49 Å. The angle between those two bonds closes from 140° to 116°.", "At a charge of −2 the defect can capture an electron from the conduction-band bottom, which frees 3.10 eV. The atoms then move, by 4.7 amu^½ Å in mass-weighted distance, and give 1.47 eV to phonons, so the emission peaks at 1.63 eV. Of that relaxation, 0.33 eV is the correction for the cell's size, mostly for the ions' polarisation beyond it. The motion and its forces are only those within the cell. By the forces that set off that motion, the phonons' mean energy is 77 meV, and so the Huang–Rhys factor is 19. That makes the band 0.79 eV wide at half its height in the cold, and 0.83 eV at 300 K. The two states' parabolas cross 0.45 eV up, which is the classical barrier to capture without light. Any error in HSE06's gap passes into these energies. Stiff modes rule the phonons' mean energy, and far softer ones the atoms' motion, so that Huang–Rhys factor can't be trusted. The electron is taken from its band's edge, though by this method it first traps itself in this crystal, by 0.75 eV, which would lower the zero-phonon line by as much. In our tests in GaN, this method's emission peaks were 0.15 to 0.9 eV too low.", "At a charge of +1 and −1 at least one starting structure didn't settle, or rearranged the whole cell, and is left out. At a charge of −1 or above, the vacancy's holes can bond the anions around it in many ways. So further starting structures brought those anions together, or moved one towards the empty site. The most promising new structures, if any, were also relaxed in r²SCAN, and count where it finds them clearly lower. A still lower one isn't ruled out.", "These further numbers aren't settled. States at a charge of +3 and −1 aren't counted, since this method can't put a further, loosely held hole on the same footing as the trapped first one. If they are counted, then by r²SCAN's own states, at +3, +2, +1, 0, −1, −2 and −3, without the trapped one, (+3/+1) lies 0.03 eV above the valence-band top, (+1/−1) lies 0.60 eV above the valence-band top, (−1/−3) lies 0.89 eV above the valence-band top and the metastable (−1/−2) lies 1.36 eV above the valence-band top. A carrier in a wide orbital is counted from its band edge there, and moves with it from r²SCAN to HSE06. The energy of so spread a hole depends on the cell. At its one k-point, the perfect crystal's highest filled level lies 0.18 eV below the valence-band top.", "Whether the perfect crystal traps a hole as deeply isn't known. Whether a charge more positive than −1 is stable isn't known, since that turns on an energy that this method can't give.", "These numbers aren't settled, and are only for information. The charges that came out stable are +1, −2 and −3. With the Fermi level at the valence-band top, the formation energy came out at 4.83 eV at a charge of +2, 5.86 eV at 0 and 6.16 eV or less at −1. A bound isn't a run's energy, but that of the next charge with a weakly bound carrier added. Counted from the valence-band top, the runs put the level (+1/−2) at 0.56 eV.", "O₂ is taken as no richer than at 1000 K and 1 bar, and all else is at 0 K. With the Fermi level less than 1.86 eV below the conduction-band bottom its energy is below zero, so it would form until it had pushed the Fermi level back.", "The size correction reaches 1.8 eV, so the energy at a charge of −3 is less sure. Only the nearest neighbours are listed, so longer bonds may be left out. In such a compound of Bi, HSE06's gap may be too wide as well as too narrow, and the levels' depths err with it. The edges' error also passes into the formation energies of charged states, and of those with a shallow or localised carrier.", "The remaining notes are on the crystal's structure and ground state.", "Without spin–orbit coupling, a wide gap in r²SCAN of an oxide of Bi is typically within about 10% of the measured edge of absorption."]}, "run_times": {"this_property": ["Our DFT code, r²SCAN single point, 2 runs (20 atoms): 7 s (36 k-points) and 19 s (150 k-points) on 4 vCPUs.", "Our DFT code, HSE06 single point with band energies (20 atoms, 24 k-points, bands at 3 k-points): 1.8 min on 16 vCPUs (Intel Xeon).", "Our DFT code, r²SCAN single point with band energies (20 atoms, 72 k-points, bands at 4 k-points): 21 s on 4 vCPUs (AMD EPYC).", "Our DFT code, r²SCAN DFPT Γ-point phonons, permittivity and Born charges with their ground state (20 atoms, 36 k-points, further k-points of its own for the field's response): 41 s on 16 vCPUs (AMD EPYC).", "pydefect, finite-size charge corrections, 70 runs: 1 to 5 s each on 4 vCPUs, summing to 2.1 min.", "Its runs, timed or not, include those on the perfect crystal, and any on an element, but not those behind its hull of competing phases."]}}